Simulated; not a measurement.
{"formula": "CrWF6", "space_group": "R-3", "property": "electric field gradients and quadrupole couplings", "method": {"name": "r²SCAN+U (U = 1 eV on Cr and 3 eV on W)", "program": "dft", "known_error": "In our tests on 74 crystals, none a known magnet or with a U, 83 quadrupole couplings lay typically 10% from the measured ones, but small ones can be far off, and in four salts with nearly degenerate d orbitals Fe's Mössbauer splittings were mostly 1.6 to 3 times too large."}, "notes": ["The gradients are for atoms at rest. Vzz is the tensor's principal value of largest size. A coupling is the size of eQVzz/h, for the isotope's tabulated quadrupole moment Q (Stone, IAEA, INDC(NDS)-0833, 2021).", "Spin–orbit coupling is left out, which can move the gradients at and beside W. In our tests it moved some heavy elements' by next to nothing, and Bi's in Bi₂Se₃ by over half.", "We haven't compared a gradient at W with measurement, so the known error doesn't cover it.", "The gradients are those of the magnetic state, whose order, uneven filling of the orbitals or slight distortion can give a site a gradient or an asymmetry that the structure's symmetry forbids. Where it makes a site's atoms differ, the largest is given. An NQR line leaves out the hyperfine field of that order, which would split it.", "The remaining notes are on the crystal's structure and ground state.", "The gap in r²SCAN+U may be too narrow, but a U on Mo or W can also open a gap in a crystal that is really a metal.", "The magnetic orders were compared without spin–orbit coupling, which is strong on W, and can change which is lowest.", "r²SCAN+U can choose the wrong magnetic order, or give one to a crystal that really has none."], "caution": "The crystal's structure or ground state is in some doubt; see the notes after the results.", "structure": {"cell": {"a": 5.065, "c": 13.957}, "sites": [["Cr", "3a", 0, 0, 0], ["W", "3b", 0, 0, 0.5], ["F", "18f", 0.0159, 0.3715, 0.7463]], "relaxed_in": "r²SCAN+U (U = 1 eV on Cr and 3 eV on W)", "starting_structure": "a calculated one from the Alexandria database"}, "values": {"sites": {"Cr": {"Vzz_1e21_V_per_m2": -0.37, "asymmetry": 0.0, "Vzz_axis": "along c", "isotope": "53Cr", "quadrupole_coupling_size_MHz": 1.36, "highest_NQR_line_MHz": 0.68}, "W": {"Vzz_1e21_V_per_m2": -2.22, "asymmetry": 0.0}, "F": {"Vzz_1e21_V_per_m2": 12.3, "asymmetry": 0.29}}}, "ground_state": {"method": "r²SCAN+U", "program": "dft", "energy_above_hull_meV_per_atom": 0, "magnetic_order": "ferrimagnetic", "kind_of_order_is_decided_in_this_method": false}, "notes_on_the_results": {"notes": ["By Löwdin's projections, Cr's d orbitals hold 4.03 electrons, and dxy + dx²−y² − (dxz + dyz)/2 − dz² is 0.00, with z along the axis of Vzz. These counts move charge from anions to cations, so they compare only between sites with like neighbours, and to about 0.03 electron. A positive imbalance makes Vzz more positive, but uneven p orbitals, which aren't counted, often outweigh it.", "The remaining notes are on the crystal's structure and ground state.", "The magnetic order is undecided, since the lowest states are too close to rank with confidence."]}, "run_times": {"this_property": ["r²SCAN+U single point with electric field gradients (8 atoms, 432 k-points, spin-polarised): 26 s on 4 vCPUs (AMD EPYC).", "r²SCAN+U single point (8 atoms, 432 k-points, spin-polarised): 27 s on 4 vCPUs (AMD EPYC).", "Together these used 3.5 vCPU-minutes."]}}